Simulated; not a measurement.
{"material": "Sb(0001) on MoSi₂(101) (molybdenum disilicide structure)", "family": "metal films on silicides and a germanide", "design": {"metal": "Sb(0001)", "substrate": "MoSi2(101)"}, "interface": "Sb(0001) on MoSi₂(101) (molybdenum disilicide structure)", "metal_structure": "α-arsenic", "model": "A clean film on a clean face, at 0 K. It is strained to a common cell with at least six of its atoms to a layer, and never to a smaller one or a multiple of that, even where the two lattices match, so it usually meets the face at many different sites. The work of adhesion is the work to part them, or twice the metal's surface energy if that is less. The contact angle follows from it by the Young–Dupré equation.", "method": "r²SCAN+rVV10 with PAW at 450 eV, in the DFT code. The learned potential PET-MAD searched for the face's reconstruction and the film's placing, and DFT relaxed the lowest that it found, with the ceramic's lower half held and the film's outer layers rigid. There is no dipole correction. The metal's surface energy is for the film's own strain, by r²SCAN+rVV10, with its own PAW datasets and a smooth cutoff centred on 300 eV. The crystal was strained in the plane as the film is, and its planes' spacing was relaxed. A slab of eight such planes, with one cell in the plane and so no room to reconstruct, was relaxed along its normal, and counted from that crystal. Left free, its planes had moved sideways by under 0.5 Å. With no strain that method gives 0.29 J/m², against 0.30 at 450 eV in the DFT code. Each material's crystal, the ceramic's surface energy and an insulator's band edges were calculated once beforehand, and aren't among this design's timed runs. The crystals and edges are from the DFT code, and a surface energy whose method isn't given above is from the DFT code.", "check_against_measurements": {"summary": "No measurement of wetting was found for these crystals, so the values are unchecked. On insulating oxides and halides, the same method's changes were 0.73 J/m² off, against 0.84 for predicting none.", "properties": {}}, "caution": "Some of these results are doubtful; see the notes after them.", "work_of_adhesion_J_per_m2": 0.47, "work_to_part_J_per_m2": 0.93, "work_to_part_before_sides_relax_J_per_m2": 1.15, "work_to_part_by_PET_MAD_J_per_m2": 0.65, "given_back_as_sides_relax_J_per_m2": {"film": 0.18, "ceramic": 0.04}, "contact_angle_degrees": 0, "metal_surface_energy_J_per_m2": 0.23, "ceramic_surface_energy_mean_of_both_faces_J_per_m2": 2.61, "first_layer_above_highest_ceramic_atom_angstrom": 2.13, "first_layer_to_nearest_ceramic_atom": {"Sb–Si": {"least_angstrom": 2.61, "mean_angstrom": 2.78, "film_atoms": 8, "film_atoms_near_the_least": 6, "near_means_within_angstrom": 0.35}, "Sb–Mo": {"least_angstrom": 2.88, "mean_angstrom": 3.43, "film_atoms": 8, "film_atoms_near_the_least": 4, "near_means_within_angstrom": 0.35}}, "in_the_top_angstrom_of_a_cell_of_the_bare_face": "1 Si and 1 Mo", "area_angstrom2": 121.4, "film_principal_strains": [-0.0249, -0.0405], "angle_as_laid_between_film_shortest_in_plane_bond_and_face_shortest_repeat_degrees": 30.4, "k_mesh": [3, 2, 1], "crystals": ["MoSi₂ is indexed in I4/mmm, with a = 3.197 Å, c = 7.811 Å, as DFT relaxed it. It started from the Crystallography Open Database's entry 1010282, which PET-MAD relaxed first.", "Sb is indexed in R-3m, with a = 4.328 Å, c = 11.344 Å, as DFT relaxed it. It started from the Crystallography Open Database's entry 9009655, which PET-MAD relaxed first."], "structure_relaxed_by_PET_MAD": {"cell_angstrom": [[-7.893, 2.989, 0.0], [-9.042, -11.958, 0.0], [0.0, 0.0, 30.164]], "elements": ["Si", "Si", "Si", "Si", "Si", "Si", "Si", "Si", "Si", "Mo", "Mo", "Mo", "Mo", "Mo", "Mo", "Mo", "Mo", "Mo", "Si", "Si", "Si", "Si", "Si", "Si", "Si", "Si", "Si", "Si", "Si", "Si", "Si", "Si", "Si", "Si", "Si", "Si", "Mo", "Mo", "Mo", "Mo", "Mo", "Mo", "Mo", "Mo", "Mo", "Si", "Si", "Si", "Si", "Si", "Si", "Si", "Si", "Si", "Si", "Si", "Si", "Si", "Si", "Si", "Si", "Si", "Si", "Mo", "Mo", "Mo", "Mo", "Mo", "Mo", "Mo", "Mo", "Mo", "Si", "Si", "Si", "Si", "Si", "Si", "Si", "Si", "Si", "Sb", "Sb", "Sb", "Sb", "Sb", "Sb", "Sb", "Sb", "Sb", "Sb", "Sb", "Sb", "Sb", "Sb", "Sb", "Sb", "Sb", "Sb", "Sb", "Sb", "Sb", "Sb", "Sb", "Sb", "Sb", "Sb", "Sb", "Sb", "Sb", "Sb", "Sb", "Sb", "Sb", "Sb", "Sb", "Sb", "Sb", "Sb", "Sb", "Sb", "Sb", "Sb", "Sb", "Sb", "Sb", "Sb", "Sb", "Sb"], "positions_angstrom": [[-11.201, -7.721, 5.5], [-15.714, -7.721, 5.5], [-10.069, -4.731, 5.5], [-6.689, -7.721, 5.5], [-8.937, -1.742, 5.5], [-5.556, -4.731, 5.5], [-12.334, -10.71, 5.5], [-7.804, 1.248, 5.5], [-4.424, -1.742, 5.5], [-8.983, -6.853, 6.389], [-13.496, -6.853, 6.389], [-7.851, -3.863, 6.389], [-12.364, -3.863, 6.389], [-6.719, -0.874, 6.389], [-3.338, -3.863, 6.389], [-10.115, -9.842, 6.389], [-5.586, 2.116, 6.389], [-2.206, -0.874, 6.389], [-7.904, -8.97, 7.295], [-12.416, -8.97, 7.295], [-6.771, -5.981, 7.295], [-11.284, -5.981, 7.295], [-5.639, -2.992, 7.295], [-10.152, -2.992, 7.295], [-7.887, 2.987, 7.295], [-4.507, -0.002, 7.295], [-9.02, -0.002, 7.295], [-10.152, -8.119, 8.276], [-14.665, -8.119, 8.276], [-9.02, -5.129, 8.276], [-13.532, -5.129, 8.276], [-7.888, -2.14, 8.276], [-4.507, -5.129, 8.276], [-11.284, -11.108, 8.276], [-6.755, 0.85, 8.276], [-3.375, -2.14, 8.276], [-7.893, -7.266, 9.281], [-12.406, -7.266, 9.281], [-6.761, -4.276, 9.281], [-11.273, -4.276, 9.281], [-5.628, -1.287, 9.281], [-10.141, -1.287, 9.281], [-9.025, -10.255, 9.281], [-4.496, 1.703, 9.281], [-1.116, -1.287, 9.281], [-10.162, -6.404, 10.274], [-14.671, -6.408, 10.292], [-9.028, -3.417, 10.282], [-5.65, -6.405, 10.29], [-7.896, -0.433, 10.288], [-4.518, -3.411, 10.286], [-11.292, -9.394, 10.282], [-6.763, 2.561, 10.294], [-3.39, -0.428, 10.285], [-9.004, -8.544, 11.232], [-13.534, -8.556, 11.249], [-7.88, -5.567, 11.228], [-12.394, -5.555, 11.24], [-6.76, -2.589, 11.254], [-11.261, -2.565, 11.24], [-1.099, 0.409, 11.233], [-5.614, 0.43, 11.252], [-2.228, -2.558, 11.228], [-11.299, -7.702, 12.205], [-15.791, -7.694, 12.288], [-10.169, -4.694, 12.145], [-6.788, -7.685, 12.166], [-9.04, -1.725, 12.255], [-5.642, -4.685, 12.255], [-3.369, 1.302, 12.203], [-7.906, 1.281, 12.158], [-4.527, -1.705, 12.178], [-9.089, -6.791, 13.045], [-13.546, -6.767, 13.043], [-7.976, -3.923, 13.059], [-12.451, -3.828, 13.042], [-6.817, -0.83, 13.029], [-3.398, -3.76, 13.008], [-10.173, -9.82, 13.001], [-5.689, 2.091, 13.098], [-2.314, -0.837, 13.058], [-20.03, -6.066, 14.746], [-16.015, -7.605, 15.122], [-15.135, -11.621, 15.37], [-19.23, -10.218, 15.639], [-18.423, -14.303, 15.062], [-22.548, -12.956, 15.049], [-21.738, -17.033, 15.402], [-25.683, -15.527, 15.622], [-20.687, -8.262, 17.082], [-16.73, -9.799, 16.924], [-23.989, -11.019, 16.789], [-20.144, -12.646, 16.791], [-19.309, -16.489, 16.916], [-23.201, -15.095, 16.96], [-13.671, -7.399, 16.884], [-17.786, -5.921, 16.72], [-11.167, -6.928, 19.372], [-15.114, -5.433, 19.372], [-14.414, -9.544, 19.372], [-18.36, -8.049, 19.372], [-17.661, -12.16, 19.372], [-21.608, -10.665, 19.372], [-20.908, -14.776, 19.372], [-24.855, -13.281, 19.372], [-19.909, -6.181, 20.882], [-15.963, -7.676, 20.882], [-15.263, -11.786, 20.882], [-19.21, -10.291, 20.882], [-18.51, -14.402, 20.882], [-22.457, -12.907, 20.882], [-21.757, -17.018, 20.882], [-25.704, -15.523, 20.882], [-20.758, -8.423, 23.154], [-16.812, -9.918, 23.154], [-24.006, -11.039, 23.154], [-20.059, -12.533, 23.154], [-19.36, -16.644, 23.154], [-23.306, -15.149, 23.154], [-13.565, -7.302, 23.154], [-17.511, -5.807, 23.154], [-11.167, -6.928, 24.664], [-15.114, -5.433, 24.664], [-14.414, -9.544, 24.664], [-18.36, -8.049, 24.664], [-17.661, -12.16, 24.664], [-21.608, -10.665, 24.664], [-20.908, -14.776, 24.664], [-24.855, -13.281, 24.664]]}, "structure_relaxed_by_DFT": {"cell_angstrom": [[-7.893, 2.989, 0.0], [-9.042, -11.958, 0.0], [0.0, 0.0, 30.164]], "elements": ["Si", "Si", "Si", "Si", "Si", "Si", "Si", "Si", "Si", "Mo", "Mo", "Mo", "Mo", "Mo", "Mo", "Mo", "Mo", "Mo", "Si", "Si", "Si", "Si", "Si", "Si", "Si", "Si", "Si", "Si", "Si", "Si", "Si", "Si", "Si", "Si", "Si", "Si", "Mo", "Mo", "Mo", "Mo", "Mo", "Mo", "Mo", "Mo", "Mo", "Si", "Si", "Si", "Si", "Si", "Si", "Si", "Si", "Si", "Si", "Si", "Si", "Si", "Si", "Si", "Si", "Si", "Si", "Mo", "Mo", "Mo", "Mo", "Mo", "Mo", "Mo", "Mo", "Mo", "Si", "Si", "Si", "Si", "Si", "Si", "Si", "Si", "Si", "Sb", "Sb", "Sb", "Sb", "Sb", "Sb", "Sb", "Sb", "Sb", "Sb", "Sb", "Sb", "Sb", "Sb", "Sb", "Sb", "Sb", "Sb", "Sb", "Sb", "Sb", "Sb", "Sb", "Sb", "Sb", "Sb", "Sb", "Sb", "Sb", "Sb", "Sb", "Sb", "Sb", "Sb", "Sb", "Sb", "Sb", "Sb", "Sb", "Sb", "Sb", "Sb", "Sb", "Sb", "Sb", "Sb", "Sb", "Sb"], "positions_angstrom": [[-11.201, -7.721, 5.5], [-15.714, -7.721, 5.5], [-10.069, -4.731, 5.5], [-6.689, -7.721, 5.5], [-8.937, -1.742, 5.5], [-5.556, -4.731, 5.5], [-12.334, -10.71, 5.5], [-7.804, 1.248, 5.5], [-4.424, -1.742, 5.5], [-8.983, -6.853, 6.389], [-13.496, -6.853, 6.389], [-7.851, -3.863, 6.389], [-12.364, -3.863, 6.389], [-6.719, -0.874, 6.389], [-3.338, -3.863, 6.389], [-10.115, -9.842, 6.389], [-5.586, 2.116, 6.389], [-2.206, -0.874, 6.389], [-7.904, -8.97, 7.295], [-12.416, -8.97, 7.295], [-6.771, -5.981, 7.295], [-11.284, -5.981, 7.295], [-5.639, -2.992, 7.295], [-10.152, -2.992, 7.295], [-7.887, 2.987, 7.295], [-4.507, -0.002, 7.295], [-9.02, -0.002, 7.295], [-10.152, -8.119, 8.276], [-14.665, -8.119, 8.276], [-9.02, -5.129, 8.276], [-13.532, -5.129, 8.276], [-7.888, -2.14, 8.276], [-4.507, -5.129, 8.276], [-11.284, -11.108, 8.276], [-6.755, 0.85, 8.276], [-3.375, -2.14, 8.276], [-7.893, -7.266, 9.281], [-12.406, -7.266, 9.281], [-6.761, -4.276, 9.281], [-11.273, -4.276, 9.281], [-5.628, -1.287, 9.281], [-10.141, -1.287, 9.281], [-9.025, -10.255, 9.281], [-4.496, 1.703, 9.281], [-1.116, -1.287, 9.281], [-10.154, -6.401, 10.269], [-14.67, -6.405, 10.29], [-9.029, -3.415, 10.272], [-5.65, -6.416, 10.275], [-7.884, -0.425, 10.268], [-4.518, -3.415, 10.28], [-11.291, -9.394, 10.284], [-6.762, 2.559, 10.289], [-3.386, -0.428, 10.272], [-9.013, -8.544, 11.241], [-13.547, -8.546, 11.24], [-7.883, -5.548, 11.232], [-12.402, -5.547, 11.244], [-6.778, -2.593, 11.234], [-11.276, -2.562, 11.22], [-1.104, 0.415, 11.241], [-5.624, 0.431, 11.249], [-2.234, -2.553, 11.208], [-11.323, -7.682, 12.192], [-15.809, -7.689, 12.285], [-10.185, -4.672, 12.141], [-6.804, -7.673, 12.159], [-9.062, -1.698, 12.187], [-5.662, -4.678, 12.23], [-3.393, 1.306, 12.19], [-7.919, 1.283, 12.155], [-4.556, -1.7, 12.163], [-9.125, -6.776, 13.025], [-13.567, -6.752, 13.043], [-8.01, -3.893, 13.085], [-12.46, -3.796, 13.035], [-6.854, -0.861, 12.992], [-3.414, -3.74, 12.985], [-10.213, -9.805, 13.022], [-5.694, 2.107, 13.089], [-2.363, -0.838, 13.035], [-20.093, -6.09, 14.706], [-16.036, -7.589, 15.199], [-15.166, -11.657, 15.263], [-19.192, -10.26, 15.619], [-18.587, -14.416, 14.999], [-22.576, -12.896, 15.008], [-21.747, -17.088, 15.339], [-25.684, -15.548, 15.601], [-20.669, -8.218, 16.937], [-16.72, -9.838, 16.906], [-24.125, -11.047, 16.677], [-20.175, -12.644, 16.793], [-19.362, -16.594, 16.984], [-23.188, -15.103, 16.866], [-13.66, -7.421, 16.906], [-17.839, -5.9, 16.722], [-11.172, -6.948, 19.312], [-15.118, -5.453, 19.312], [-14.418, -9.563, 19.312], [-18.365, -8.069, 19.312], [-17.666, -12.179, 19.312], [-21.612, -10.684, 19.312], [-20.913, -14.795, 19.312], [-24.859, -13.3, 19.312], [-19.914, -6.2, 20.823], [-15.967, -7.695, 20.823], [-15.268, -11.805, 20.823], [-19.214, -10.311, 20.823], [-18.515, -14.421, 20.823], [-22.461, -12.926, 20.823], [-21.762, -17.037, 20.823], [-25.708, -15.542, 20.823], [-20.763, -8.442, 23.094], [-16.816, -9.937, 23.094], [-24.01, -11.058, 23.094], [-20.064, -12.553, 23.094], [-19.364, -16.663, 23.094], [-23.31, -15.169, 23.094], [-13.569, -7.321, 23.094], [-17.516, -5.826, 23.094], [-11.172, -6.948, 24.604], [-15.118, -5.453, 24.604], [-14.418, -9.563, 24.604], [-18.365, -8.069, 24.604], [-17.666, -12.179, 24.604], [-21.612, -10.684, 24.604], [-20.913, -14.795, 24.604], [-24.859, -13.3, 24.604]]}, "work_of_adhesion_is_capped": "The calculated work to part is larger than the metal's own work of cohesion, so the work of adhesion is the latter. The work to part is the interface's, and a margin of under about 0.1 J/m² doesn't settle which would break first.", "notes_on_the_results": {"warnings": ["To fit the cell, the film's area is reduced by over 5%. The metal's surface energy is that strained film's. The comparison with measurements used unstrained ones, so it doesn't test this one.", "The work to part, the contact angle and any cap on the work of adhesion are the strained film's too. A thick film or a drop would shed the strain, and its values would need a less strained cell."]}, "run_times": ["search of a film's placings with PET-MAD (129 atoms): 56 s on 16 vCPUs (Intel Xeon).", "r²SCAN+rVV10 relaxation of a slab, 5 runs (48 to 129 atoms): 37 to 482 s each on 16 vCPUs (AMD EPYC).", "r²SCAN+rVV10 relaxation of a metal's crystal and slab, 4 runs (8 atoms): 15 to 80 s each on 16 vCPUs (AMD EPYC, Intel Xeon)."]}